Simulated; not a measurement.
{"reaction": "Hf(NEt2)(OMe)3 → Hf(NHEt)(OMe)3 + C2H4", "what": "Loss of an alkene from NEt2 in (diethylamido)trimethoxohafnium, in the gas", "ligands": {"NEt2": "diethylamido", "OMe": "methoxo", "NHEt": "ethylamido"}, "about": "Each species is calculated as one uncharged molecule in vacuum, in its lowest form found, whatever its form in a real solid, liquid or vapour. Molecules are chosen to fill series, and some have never been made.", "series": ["Loss of an alkene from NEt2 in M(NEt2)(OMe)3, in the gas", "Loss of an alkene from X in Hf(OMe)3X, in the gas", "Loss of an alkene from NEt2 in Hf(NEt2)Z3, in the gas"], "method": {"program": "The DFT code, in Gaussian basis sets, with all electrons and scalar relativity (X2C).", "structures": "Shapes, conformers and spins were searched with the learned potential OrbMol-v2. The lowest few of each spin were then relaxed in PBE0-D3(BJ), which also gave the harmonic vibrations. That used x2c-TZVPPall on C and H, and the energies' basis on other atoms.", "energies": "Single points on those structures, each with a search for lower electronic states, in x2c-TZVPPall (quadruple zeta from K on) with added diffuse functions, and with no counterpoise correction. Open shells are unrestricted, and so is a singlet where that lowers it. Each species has the spin that is lowest in ωB97M-V, which is the main method. ωB97M(2) is a double hybrid.", "CCSD(T)": "On restricted Hartree–Fock orbitals, in x2c-TZVPPall, plus MP2's change on going to x2c-QZVPPall with added diffuse functions. Hf to Hg instead have cc-pwCVTZ-PP and cc-pwCVQZ-PP, with core potentials. The valence is correlated, with any shells just under it, and the rest is frozen. It isn't extrapolated to a complete basis.", "thermal_terms": "An ideal gas at 1 bar, of rigid rotors with PBE0-D3(BJ)'s unscaled harmonic vibrations. The entropy of modes under about 100 cm⁻¹ is damped by Grimme's formula. Only one conformer counts, so entropies and free energies of floppy molecules are rough. All the methods share these terms, and the spin–orbit shift.", "charges_and_bond_orders": "Intrinsic charges and spin populations come from the DFT code's own form of intrinsic atomic orbitals, and bond orders are Wiberg–Mayer indices in similar orbitals.", "spin_orbit_coupling": "Its shift is that of self-consistent two-component PBE0, in a triple-zeta basis with spin–orbit core potentials on heavy atoms. A light degenerate radical has its first-order lowering instead, and a free F, Cl or Br atom has its hydride's shift plus that lowering (an atom's from the DFT code's built-in PBE atom)."}, "check_against_measurements": "This kind of step is unchecked, as the check had no such case. On 16 measured enthalpies of reductive elimination (of H2, CH4, SiH4 or a halogen, mostly from groups 13 and 14), ωB97M-V is off by a mean of 11 kJ/mol (3.7%), and passes the marks that were set beforehand.", "check_of_the_search": "Of 139 random reactions that were searched again, with 2.5 times the effort and other random starts, 0 of 263 species and 2 of 32 saddles came out over 4 kJ/mol lower. The largest fall in a barrier was 41 kJ/mol (13%). The reaction enthalpies moved by a mean of 0.1 kJ/mol (0.04%). That leaves out 1 whose repeat hadn't ended.", "products_less_reactants": {"enthalpy_at_298_K_kJ_per_mol": {"ωB97M-V": 76.2, "PBE0-D3(BJ)": 90.0, "r²SCAN-D4": 81.2, "ωB97M(2)": 80.4, "CCSD(T)": 74.7}, "agreement": "The 5 values agree on its sign. They span 15 kJ/mol, or 20% of ωB97M-V's.", "its_parts_kJ_per_mol": {"ωB97M-V electronic energy": 86.9, "spin–orbit shift": 0.0, "PBE0-D3(BJ) zero-point energy": -13.8, "heating to 298 K": 3.1}, "PBE0-D3(BJ)_entropy_at_298_K_J_per_mol_K": 162, "ωB97M-V_Gibbs_energy_at_1_bar_kJ_per_mol": {"298 K": 28, "500 K": -6, "700 K": -39}, "D3(BJ)_dispersion's_part_of_PBE0's_value_kJ_per_mol": 14.1}, "barrier": {"path": "One step, in the reactant's spin, in which a hydrogen moves from the alkyl group's second carbon to the ligand's donor atom, whose bond to that group breaks. No other mechanism was searched, and one may be faster.", "search": "It's the lowest found in 48 tries with the learned potential OrbMol-v2, refined in PBE0-D3(BJ). Only the potential's own saddle, which lies close by, was followed downhill to both sides.", "check_against_measurements": "This kind of step is unchecked, as the check had no such case. A check on 9 measured activation energies (of β-hydride elimination from alkyls of B, Al and Ga, and of the decay of SiH4, Si2H6 and GeH4) missed its marks, as only 5 gave a saddle in PBE0. With ωB97M-V added for such saddles, 9 of the same cases give one, and ωB97M-V is off by a mean of 10 kJ/mol (6.3%), and most on Si2H6, whose saddle lies under its products. Its changes between like molecules are 83% off, and too few are clear for a verdict.", "from_the_separate_reactants_to_the_saddle_without_tunnelling": {"enthalpy_at_298_K_kJ_per_mol": {"ωB97M-V": 274.6, "PBE0-D3(BJ)": 269.0, "r²SCAN-D4": 264.0, "ωB97M(2)": 275.4, "CCSD(T)": 273.5}, "agreement": "The 5 values agree on its sign. They span 11 kJ/mol, or 4% of ωB97M-V's.", "its_parts_kJ_per_mol": {"ωB97M-V electronic energy": 290.4, "spin–orbit shift": 0.0, "PBE0-D3(BJ) zero-point energy": -15.3, "heating to 298 K": -0.6}, "PBE0-D3(BJ)_entropy_at_298_K_J_per_mol_K": -5, "ωB97M-V_Gibbs_energy_at_1_bar_kJ_per_mol": {"298 K": 276, "500 K": 276, "700 K": 276}, "D3(BJ)_dispersion's_part_of_PBE0's_value_kJ_per_mol": -2.0}, "saddle_in_PBE0-D3(BJ)": {"imaginary_wavenumber_cm⁻¹": 912, "breaking": [{"bond": "C–H", "length_Å": 1.727, "order": 0.29}, {"bond": "N–C", "length_Å": 1.545, "order": 0.87}], "forming": [{"bond": "N–H", "length_Å": 1.143, "order": 0.57}], "moving_hydrogen's_intrinsic_charge_e": 0.27, "centre's_intrinsic_charge_e": 1.55, "atoms_Å": "Hf 0.000 0.000 0.000; C -2.693 -2.309 -1.494; C -2.388 -1.721 -0.155; N -2.057 -0.257 -0.523; C -3.173 0.652 -0.244; C -2.963 2.022 -0.852; H -3.696 -2.722 -1.590; H -1.951 -3.026 -1.847; H -2.216 -0.651 -1.584; H -3.206 -1.702 0.569; H -1.516 -2.150 0.370; H -4.075 0.190 -0.667; H -3.320 0.725 0.836; H -3.837 2.651 -0.676; H -2.814 1.945 -1.931; H -2.091 2.523 -0.426; C 0.483 -0.476 3.217; O 0.208 -0.202 1.884; H 0.745 0.441 3.753; H 1.318 -1.178 3.306; H -0.391 -0.920 3.702; C 1.057 2.947 -0.995; O 0.520 1.747 -0.548; H 1.781 2.775 -1.797; H 0.264 3.594 -1.384; H 1.561 3.473 -0.179; C 1.358 -2.411 -1.765; O 0.849 -1.350 -1.022; H 1.974 -2.040 -2.589; H 0.539 -3.003 -2.181; H 1.974 -3.059 -1.135"}}, "rates": {"method": "Transition-state theory for this one path, with no tunnelling or recrossing. It's capped where the step or its reverse would outrun the collisions of hard spheres 5 Å across. It's the forward rate alone, in the high-pressure limit, so a small molecule at a reactor's pressure can be far slower, and a surface far faster. The rates aren't checked against measurements, and an error of 10 kJ/mol changes one 8-fold at 300 °C. The methods share their entropies, whose error can be tenfold too, and isn't in the spread.", "200 °C": {"log10_of_the_rate_per_s": {"ωB97M-V": -17.5, "PBE0-D3(BJ)": -16.9, "r²SCAN-D4": -16.3, "ωB97M(2)": -17.6, "CCSD(T)": -17.4}, "spread_across_methods_in_powers_of_ten": 1.3, "in_ωB97M-V": {"set_by": "the saddle", "ΔH_kJ_per_mol": 275, "log10_of_the_prefactor_of_exp(−ΔH/RT)_per_s": 12.8}}, "300 °C": {"log10_of_the_rate_per_s": {"ωB97M-V": -12.1, "PBE0-D3(BJ)": -11.6, "r²SCAN-D4": -11.1, "ωB97M(2)": -12.2, "CCSD(T)": -12.0}, "spread_across_methods_in_powers_of_ten": 1.0, "in_ωB97M-V": {"set_by": "the saddle", "ΔH_kJ_per_mol": 275, "log10_of_the_prefactor_of_exp(−ΔH/RT)_per_s": 12.9}}, "400 °C": {"log10_of_the_rate_per_s": {"ωB97M-V": -8.3, "PBE0-D3(BJ)": -7.9, "r²SCAN-D4": -7.5, "ωB97M(2)": -8.4, "CCSD(T)": -8.2}, "spread_across_methods_in_powers_of_ten": 0.9, "in_ωB97M-V": {"set_by": "the saddle", "ΔH_kJ_per_mol": 275, "log10_of_the_prefactor_of_exp(−ΔH/RT)_per_s": 13.0}}}, "species": [{"species": "Hf(NEt2)(OMe)3", "name": "(diethylamido)trimethoxohafnium", "formula": "C7H19HfNO3", "spin": "singlet", "starts_relaxed": {"by the learned potential": 48, "by DFT, until clearly higher": 2}, "in_PBE0-D3(BJ)": {"bonds_to_the_centre": [{"ligand": "NEt2", "count": 1, "distances_Å": {"Hf–N": 2.045}, "bond_order": 0.92, "relaxed_force_constant_N_per_m": 297, "ligand's_intrinsic_charge_e": -0.36}, {"ligand": "OMe", "count": 3, "distances_Å": {"Hf–O": 1.922}, "bond_order": 0.95, "relaxed_force_constant_N_per_m": 379, "ligand's_intrinsic_charge_e": -0.4}], "angles_degrees": {"N–Hf–O": [105, 110], "O–Hf–O": [109, 111, 112]}, "centre's_charge_e": {"intrinsic": 1.52, "Bader": 2.63}, "dipole_moment_D": 0.28, "highest_filled_level_eV": -5.85, "orbital_gap_eV": 5.61, "zero_point_energy_kJ_per_mol": 687.7, "entropy_at_298_K_J_per_mol_K": 627, "strongest_harmonic_infrared_bands_[cm⁻¹,km/mol]": [[1225, 1057], [1231, 330], [2964, 185], [2995, 205], [3001, 216]], "atoms_Å": "Hf 0.000 0.000 0.000; C -2.930 -1.704 -2.231; C -2.422 -1.706 -0.795; N -1.978 -0.412 -0.312; C -3.069 0.508 -0.081; C -2.611 1.790 0.587; H -3.798 -1.055 -2.353; H -3.225 -2.711 -2.535; H -2.148 -1.356 -2.910; H -3.213 -2.093 -0.134; H -1.591 -2.414 -0.721; H -3.579 0.766 -1.020; H -3.828 0.024 0.554; H -3.454 2.460 0.761; H -1.891 2.327 -0.038; H -2.143 1.586 1.554; C 0.349 0.401 3.248; O 0.347 0.229 1.876; H 0.693 1.407 3.514; H 1.016 -0.322 3.731; H -0.655 0.264 3.666; C 0.803 2.825 -1.503; O 0.504 1.604 -0.927; H 1.059 2.706 -2.561; H -0.051 3.510 -1.438; H 1.653 3.298 -0.999; C 1.802 -2.512 -1.117; O 0.932 -1.529 -0.676; H 2.447 -2.136 -1.919; H 1.243 -3.370 -1.506; H 2.442 -2.866 -0.301"}}, {"species": "Hf(NHEt)(OMe)3", "name": "(ethylamido)trimethoxohafnium", "formula": "C5H15HfNO3", "spin": "singlet", "starts_relaxed": {"by the learned potential": 48, "by DFT, until clearly higher": 3}, "in_PBE0-D3(BJ)": {"bonds_to_the_centre": [{"ligand": "NHEt", "count": 1, "distances_Å": {"Hf–N": 2.038}, "bond_order": 0.97, "relaxed_force_constant_N_per_m": 302, "ligand's_intrinsic_charge_e": -0.37}, {"ligand": "OMe", "count": 3, "distances_Å": {"Hf–O": 1.919}, "bond_order": 0.95, "relaxed_force_constant_N_per_m": 393, "ligand's_intrinsic_charge_e": -0.4}], "angles_degrees": {"N–Hf–O": [104, 110], "O–Hf–O": [108, 112]}, "centre's_charge_e": {"intrinsic": 1.53, "Bader": 2.63}, "dipole_moment_D": 0.08, "highest_filled_level_eV": -6.2, "orbital_gap_eV": 5.93, "zero_point_energy_kJ_per_mol": 539.7, "entropy_at_298_K_J_per_mol_K": 569, "strongest_harmonic_infrared_bands_[cm⁻¹,km/mol]": [[488, 149], [1225, 1306], [1265, 215], [2999, 312], [3062, 166]], "atoms_Å": "Hf 0.000 0.000 0.000; C -3.062 0.735 1.096; C -2.283 0.074 2.216; N -0.942 -0.266 1.787; H -3.146 0.068 0.233; H -2.570 1.656 0.769; H -4.072 0.993 1.416; H -2.829 -0.820 2.545; H -2.259 0.755 3.078; H -0.421 -0.708 2.534; C -1.765 -1.539 -2.322; O -0.959 -0.903 -1.396; H -1.240 -2.382 -2.784; H -2.674 -1.929 -1.849; H -2.067 -0.850 -3.118; C 3.048 -1.201 0.183; O 1.742 -0.745 0.271; H 3.736 -0.381 -0.047; H 3.148 -1.961 -0.599; H 3.360 -1.649 1.132; C 0.019 3.236 -0.631; O 0.079 1.869 -0.431; H -0.672 3.481 -1.445; H -0.325 3.751 0.273; H 1.004 3.636 -0.892"}}, {"species": "C2H4", "name": "ethylene", "formula": "C2H4", "smiles": "C=C", "spin": "singlet"}], "run_times": ["search over shapes, conformers and spins, with the learned potential OrbMol-v2, 3 runs (6 to 31 atoms): 14 to 467 s each on 4 vCPUs (AMD EPYC).", "PBE0-D3(BJ) relaxations and vibrations, in the DFT code, 2 runs (25 to 31 atoms): 517 to 651 s each on 16 vCPUs (AMD EPYC).", "single points in four functionals, with PBE0's charges and bond orders, in the DFT code, 3 runs (25 to 31 atoms): 146 to 220 s each on 16 vCPUs (AMD EPYC).", "PBE0-D3(BJ) relaxations and vibrations, in the DFT code (6 atoms): 10 s on 4 vCPUs (AMD EPYC).", "single points in four functionals, with PBE0's charges and bond orders, in the DFT code (6 atoms): 17 s on 4 vCPUs (AMD EPYC).", "PBE0 single points without and with spin–orbit coupling, in the DFT code, 2 runs (31 atoms): 24 to 28 s each on 16 vCPUs (AMD EPYC).", "CCSD(T) in a triple-zeta basis, and MP2 in a quadruple-zeta one, in the DFT code, 3 runs (25 to 31 atoms): 38 to 55 s each on one H200.", "PBE0 single points without and with spin–orbit coupling, in the DFT code (25 atoms): 25 s on 8 vCPUs (AMD EPYC).", "PBE0 single points without and with spin–orbit coupling, in the DFT code (6 atoms): 3 s on 4 vCPUs (AMD EPYC).", "CCSD(T) in a triple-zeta basis, and MP2 in a quadruple-zeta one, in the DFT code (6 atoms): 5 s on 4 vCPUs (AMD EPYC).", "search for the saddle point, with the learned potential OrbMol-v2 (31 atoms): 1,316 s on 4 vCPUs (AMD EPYC).", "PBE0-D3(BJ) saddle search and vibrations, in the DFT code (31 atoms): 281 s on 16 vCPUs (AMD EPYC)."]}